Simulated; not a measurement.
{"property": "how strain changes a hop's barrier", "host": "zinc-blende BAs", "formula": "BAs", "defect": "an interstitial Hf", "symbol": "Hf_i", "method": "Plane-wave PAW DFT, in a supercell of 256 sites with one k-point away from Γ, Gaussian smearing of 0.01 eV and no symmetry, at 0 K and without vibrations, dispersion or spin–orbit coupling. The starts are the lowest form and the highest saddle of the lowest path for long-range travel that a search with elastic bands had found in r²SCAN, without strain and with an older build. r²SCAN relaxed the atoms to 0.005 eV/Å without strain, and to 0.01 at each strain of the series. The saddle, to twice those forces, came from a minimum-mode search that tested its curvature and order once but not its ends, and was mostly followed by relaxations across that mode and our own Newton steps along it. HSE06 and PBEsol each moved the atoms again, without strain. Each method has its own lattice and elastic constants, and its cutoff's middle is 450 eV in r²SCAN, 390 eV in HSE06 and 390 eV in PBEsol. Each relaxed cell was searched for lower electronic states. A strained one starts from the unstrained structure and magnetic order, so another form may come lower under strain. Dipoles come from the stress less the perfect supercell's, averaged over the defect's own symmetry. Charged formation energies have Kumagai and Oba's correction, with r²SCAN's static permittivity and its slope in the strain. Their dipoles take the band edge's own slope, in place of the program's estimated offset. A barrier is a plain difference of energies.", "known_error": "This kind missed its check against measurements. The main methods missed five measured migration volumes, all small, by 93% of their mean size on average. Only one was in a host with a gap, germanium, where r²SCAN has the right sign but over twice the size. No saddle's anisotropy was checked. A migration volume can depend on the supercell's size, mostly in oxides and Ge. In r²SCAN a larger supercell changed 13 of 77 migration volumes by over 10% and 0.5 Å³, with a median of 19% among those. Ten of them were among the 32 in oxides, and two among the five in Ge.", "definitions": "Strain and stress are positive in tension. The conventional cell's a lies along x and its b in the plane of x and y, and tensors are listed as xx, yy, zz, yz, xz and xy. The elastic dipole is minus the formation energy's slope in the strain, with the atoms' chemical potentials fixed. The relaxation volume is that energy's slope in the pressure, where 1 Å³ is 6.24 meV/GPa. It's the crystal's change of volume at a fixed number of sites. An atom's listed neighbours are only its nearest, and may leave out bonds that are over about a tenth longer. A charged defect's values depend on where its electrons go, and have the Fermi level tied to the valence band's top unless they name the conduction band. Where a strain splits either edge, dipoles and slopes take its mean. The barrier is the saddle's energy over the lowest form's, which needn't lie beside it, and leaves out the defect's formation. The migration dipole is the saddle's less the mean over the lowest form's orientations, and a positive migration volume means that pressure raises the barrier. Under biaxial strain the crystal is a film on the named plane with a free face, and under uniaxial stress a bar along the named direction with free sides, both by linear elasticity. Slopes are for the printed orientation under each equivalent plane or direction. The series takes at each sign the one that lowers the energy most, as if the defect could turn, and does so for the form and the saddle separately, so it gives the easiest copy of this hop, which needn't be enough for long-range travel. The barrier's slopes hold only while a strain splits the lowest form's orientations by less than kT.", "notes": ["This charge needn't be the stable one at a given Fermi level."], "host_crystal": {"space_group": "F-43m", "a_b_c_Å": {"r²SCAN": [4.785, 4.785, 4.785], "HSE06": [4.771, 4.771, 4.771], "PBEsol": [4.768, 4.768, 4.768]}, "volume_per_atom_Å3": {"r²SCAN": 13.69, "HSE06": 13.58, "PBEsol": 13.55}, "bulk_modulus_GPa": {"r²SCAN": 140, "HSE06": 146, "PBEsol": 140}, "elastic_constants_in_r²SCAN_GPa": {"C11": 289, "C12": 66, "C44": 157}, "band_gap_eV": {"r²SCAN": 1.38, "HSE06": 1.82, "PBEsol": 1.08}, "gap_under_pressure_meV_per_GPa": {"r²SCAN": -7.0, "HSE06": -6.7, "PBEsol": -7.1}}, "lowest_form": {"charge": 2, "net_spin_μB": 0, "structure_in_r²SCAN": {"point_group_within_0.04_Å": "3m", "in_words": "One Hf lies between the sites, with 4 B at 2.11 to 2.26 Å and 6 As at 2.58 to 2.62 Å.", "nearest_atoms_Å": ["Hf 0.00 0.00 0.00", "B -1.22 -1.22 1.22", "B 1.29 1.29 1.33", "B 1.29 -1.32 -1.29", "B -1.33 1.29 -1.29", "As 0.05 0.06 -2.58", "As 2.58 0.06 -0.06", "As 0.05 2.58 -0.05", "As 0.12 0.12 2.62", "As 0.12 -2.61 -0.12", "As -2.62 0.12 -0.12"]}, "Bader_charges_and_volumes_in_r²SCAN": "Hf +1.45 e and 11.8 Å³; the perfect host's As -0.21 e and 18.7 Å³; the perfect host's B +0.21 e and 8.7 Å³", "elastic_dipole_eV": {"r²SCAN": [24.5, 24.5, 24.5, 1.6, 1.6, -1.6], "HSE06": [25.0, 25.0, 25.0, 1.6, 1.6, -1.6], "PBEsol": [23.3, 23.3, 23.3, 0.9, 0.9, -0.9]}, "relaxation_volume_Å3": {"r²SCAN": 27.9, "HSE06": 27.5, "PBEsol": 26.6}, "relaxation_volume_with_the_Fermi_level_at_the_conduction_band_Å3": {"r²SCAN": 25.7, "HSE06": 25.4, "PBEsol": 24.4}}, "saddle": {"charge": 2, "net_spin_μB": 0, "structure_in_r²SCAN": {"point_group_within_0.04_Å": "m", "in_words": "One Hf lies between the sites, with 3 B at 2.23 to 2.33 Å, 3 As at 2.40 to 2.46 Å, 1 As at 2.98 Å and 3 As at 3.17 Å. The host's other largest moves are As by 0.52 Å, As by 0.48 Å, As by 0.48 Å and B by 0.42 Å.", "nearest_atoms_Å": ["Hf 0.00 0.00 0.00", "B 0.40 2.02 0.86", "B -2.02 -0.40 0.86", "B 0.74 -0.74 -2.09", "As -0.54 -2.13 -0.97", "As 2.13 0.54 -0.97", "As -0.83 0.83 2.16", "As 1.74 -1.74 1.69", "As -0.58 0.58 -3.07", "As -3.05 0.64 -0.58", "As -0.64 3.05 -0.58"]}, "Bader_charges_and_volumes_in_r²SCAN": "Hf +1.64 e and 12.1 Å³", "elastic_dipole_eV": {"r²SCAN": [25.8, 25.8, 30.8, 17.5, -17.5, -3.0], "HSE06": [26.0, 26.0, 31.2, 17.8, -17.8, -2.9], "PBEsol": [24.2, 24.2, 29.4, 16.9, -16.9, -1.7]}, "relaxation_volume_Å3": {"r²SCAN": 31.3, "HSE06": 30.5, "PBEsol": 29.6}, "relaxation_volume_with_the_Fermi_level_at_the_conduction_band_Å3": {"r²SCAN": 29.1, "HSE06": 28.4, "PBEsol": 27.4}}, "hop": {"largest_moves_between_its_ends": "Hf by (1.1, -0.7, 1.2) Å", "barrier_eV": {"r²SCAN": 2.41, "HSE06": 2.45, "PBEsol": 2.46}, "migration_dipole_eV": {"r²SCAN": [1.3, 1.3, 6.3, 17.5, -17.5, -3.0], "HSE06": [1.0, 1.0, 6.2, 17.8, -17.8, -2.9], "PBEsol": [0.9, 0.9, 6.1, 16.9, -16.9, -1.7]}, "migration_volume_Å3": {"r²SCAN": 3.4, "HSE06": 3.0, "PBEsol": 3.0}, "slopes_of_the_barrier": {"meV_per_%_of_biaxial_strain": {"(0 0 1)": {"r²SCAN": 2, "HSE06": 10, "PBEsol": 13}, "(0 1 0), (1 0 0)": {"r²SCAN": -70, "HSE06": -67, "PBEsol": -65}}, "meV_per_%_of_strain_under_uniaxial_stress": {"[1 1 0]": {"r²SCAN": 32, "HSE06": 34, "PBEsol": 23}, "[1 -1 0]": {"r²SCAN": -30, "HSE06": -24, "PBEsol": -10}, "[1 0 -1], [0 1 1]": {"r²SCAN": -212, "HSE06": -215, "PBEsol": -204}, "[0 1 -1], [1 0 1]": {"r²SCAN": 143, "HSE06": 149, "PBEsol": 140}}}, "classical_rates_with_an_assumed_prefactor_of_1e13_per_s": {"at_400_°C": {"log10_of_hops_per_s": {"r²SCAN": -5.0, "HSE06": -5.3, "PBEsol": -5.4}, "factor_at_1_GPa_of_pressure": {"r²SCAN": 0.69, "HSE06": 0.72, "PBEsol": 0.72}, "range_of_the_methods_in_decades": 0.4}}}, "agreement_of_the_methods": "Each of the defect's volumes and slopes has 3 methods. Of the 11 that aren't close to zero, they agree on every sign, and their range is a median 6% of the largest size.", "series_in_r²SCAN": {"hydrostatic_pressure": {"volume_change_%": [-1.5, 0.0, 1.5], "pressure_GPa": [2.18, 0.0, -2.04], "lowest_form": {"mean_distance_from_Hf_to_its_4_nearest_B_Å": [2.212, 2.223, 2.234]}, "saddle": {"mean_distance_from_Hf_to_its_3_nearest_B_Å": [2.255, 2.265, 2.275]}, "barrier_eV": [2.451, 2.406, 2.361]}, "biaxial_strain_on_(0 0 1)_unless_another_is_named": {"strain_%": [-2.0, -1.0, 0.0, 1.0, 2.0], "stress_GPa": [-7.02, -3.38, 0.0, 3.12, 6.01], "volume_change_per_unit_strain": 1.54, "lowest_form": {"mean_distance_from_Hf_to_its_4_nearest_B_Å": [2.202, 2.212, 2.223, 2.24, 2.252]}, "saddle": {"plane": ["(0 0 1)", "(0 0 1)", null, "(0 1 0)", "(0 1 0)"], "mean_distance_from_Hf_to_its_3_nearest_B_Å": [2.249, 2.257, 2.265, 2.277, 2.289]}, "barrier_eV": [2.431, 2.416, 2.406, 2.354, 2.304]}, "uniaxial_stress_along_[1 1 0]_unless_another_is_named": {"strain_%": [-1.0, 0.0, 1.0], "stress_GPa": [-3.29, 0.0, 3.1], "volume_change_per_unit_strain": 0.76, "lowest_form": {"direction": ["[1 1 0]", null, "[1 -1 0]"], "mean_distance_from_Hf_to_its_4_nearest_B_Å": [2.221, 2.223, 2.231]}, "saddle": {"direction": ["[0 1 -1]", null, "[1 0 -1]"], "mean_distance_from_Hf_to_its_3_nearest_B_Å": [2.265, 2.265, 2.276]}, "barrier_eV": [2.301, 2.406, 2.223]}}, "run_times": ["r²SCAN relaxation and search for lower states of the perfect supercell, in the DFT code (256 atoms): 276 s on 16 vCPUs (AMD EPYC).", "r²SCAN relaxation and search for lower states, in the DFT code (257 atoms): 1,090 s on 16 vCPUs (AMD EPYC 9755).", "r²SCAN relaxations and searches for lower states under strain of the perfect supercell, in the DFT code, 7 runs (256 atoms): 374 to 2,230 s each on 16 vCPUs (AMD EPYC, Intel Xeon).", "r²SCAN relaxations and searches for lower states under strain, in the DFT code (257 atoms): 6,623 s on 16 vCPUs (Intel Xeon 6975P-C).", "r²SCAN saddle search and search for lower states, in the DFT code (257 atoms): 2,252 s on 16 vCPUs (Intel Xeon 6975P-C).", "r²SCAN saddle searches and searches for lower states under strain, in the DFT code (257 atoms): 5,101 s on 16 vCPUs (Intel Xeon 6975P-C).", "HSE06 relaxation and search for lower states of the perfect supercell, in the DFT code (256 atoms): 41 s on one H200.", "HSE06 relaxation and search for lower states, in the DFT code (257 atoms): 66 s on one H100.", "HSE06 saddle search and search for lower states, in the DFT code (257 atoms): 55 s on one H100.", "PBEsol relaxation and search for lower states of the perfect supercell, in the DFT code (256 atoms): 328 s on 16 vCPUs (AMD EPYC 9755).", "PBEsol relaxation and search for lower states, in the DFT code (257 atoms): 416 s on 16 vCPUs (Intel Xeon 6975P-C).", "PBEsol saddle search and search for lower states, in the DFT code (257 atoms): 253 s on 16 vCPUs (Intel Xeon 6975P-C)."]}